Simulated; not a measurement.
{"formula": "Sr3ZnSi2", "space_group": "P2_1/c", "property": "band gap", "method": {"name": "HSE06, without phonons or spin–orbit coupling, but for the values that name the coupling", "program": "dft", "known_error": "In our tests on 150 semiconductors to which it gave 1 to 4 eV, HSE06 missed the measured gap by 0.3 eV on average, and was up to about 1 eV too narrow in ionic ones."}, "structure": {"cell": {"a": 7.797, "b": 10.721, "c": 10.037, "beta": 109.55}, "sites": [["Sr", "4e", 0.2131, 0.2252, 0.3099], ["Sr", "4e", 0.2601, 0.56, 0.5251], ["Sr", "4e", 0.2849, 0.5321, 0.1116], ["Zn", "4e", 0.2695, 0.6807, 0.8224], ["Si", "4e", 0.0365, 0.5392, 0.7675], ["Si", "4e", 0.4681, 0.2079, 0.1221]], "relaxed_in": "r²SCAN", "starting_structure": "a calculated one from the Alexandria database"}, "values": {"band_gap_eV": 1.03, "gap_type": "direct", "valence_top_at": "Γ", "conduction_bottom_at": "Γ", "least_direct_gap_eV": 1.03, "band_gap_with_spin_orbit_eV": 1.03}, "ground_state": {"method": "r²SCAN", "program": "dft", "energy_above_hull_meV_per_atom": 80, "band_gap_eV": 0.82, "magnetic_order": "none"}, "notes_on_the_results": {"notes": ["Spin–orbit coupling doesn't change the gap in r²SCAN on this structure, and so is taken not to change HSE06's."]}, "run_times": {"this_property": ["HSE06 single point with band energies (24 atoms, 12 k-points, bands at 7 k-points): 38 s on 32 vCPUs (AMD EPYC).", "r²SCAN+SOC single point with band energies (24 atoms, 24 k-points, with a search for the band edges over many further k-points): 40 s on 16 vCPUs (AMD EPYC).", "Together these used 31 vCPU-minutes.", "Of these, the runs added for a study of the band edges with spin–orbit coupling (methods run: r²SCAN+SOC) used 11 vCPU-minutes.", "A calculation may also rest on runs that weren't added for it."]}}